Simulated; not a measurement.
{"formula": "Tl2HfCl4F2", "space_group": "C2/m", "property": "relaxed structure and formation energy", "method": {"name": "r²SCAN+rVV10", "program": "our DFT code", "known_error": "On crystals of molecules or chains in our tests, it missed measured formation enthalpies by 0.07 eV per atom and volumes by 3% on average. Its competing phases and elements may have used any of our builds. Put on one zero, their energies agreed within 0.13 meV per atom in nine of ten, but about one magnetic run in fifty ended in another state."}, "notes": ["The values with spin–orbit coupling rest on a further run, with no atom moved. All the others leave it out. In our tests on six compounds, our DFT code and VASP differed by 0.01 eV per atom on average in the coupling's effect on the formation energy.", "The hull is built from a list of measured and predicted phases of these elements, in the same method. Most of those were relaxed by a learned potential and then loosely by DFT, which in a few left the potential's cell as it was.", "In our tests the cohesive energies of 22 transition metals missed by 0.4 eV per atom on average, and a compound carries its elements' errors in proportion.", "Without spin–orbit coupling, which lowers free atoms of Tl, Pb, Bi and Po, the cohesive energy is too high.", "The cohesive energy is relative to free atoms, and not to free molecules.", "The formation energy is relative to hcp Tl, hcp Hf, Cl₂ molecules and F₂ molecules.", "Our list of phases has no other structure of this formula, so none was compared.", "In a crystal of molecules, the gap in r²SCAN+rVV10 was typically 35 to 45% narrower than by G₀W₀ in our tests."], "structure": {"cell": {"a": 11.079, "b": 7.069, "c": 5.515, "beta": 100.35}, "sites": [["Tl", "4i", 0.3297, 0, 0.6818], ["Hf", "2a", 0, 0, 0], ["Cl", "8j", 0.1022, 0.2495, 0.7973], ["F", "4i", 0.1401, 0, 0.2761]], "relaxed_in": "r²SCAN+rVV10", "before_relaxation": {"source": "a calculated one from the Alexandria database", "space_group": "C2/m", "cell": {"a": 11.529, "b": 7.32, "c": 5.738, "beta": 101.41}, "sites": [["Tl", "4i", 0.3172, 0, 0.7019], ["Hf", "2a", 0, 0, 0], ["Cl", "8j", 0.0986, 0.2435, 0.8077], ["F", "4i", 0.1359, 0, 0.2711]]}}, "values": {"formation_energy_eV_per_atom": -2.287, "energy_above_hull_meV_per_atom": 45, "cohesive_energy_eV_per_atom": 4.33, "band_gap_eV": 4.21, "gap_is_direct": false, "least_direct_gap_eV": 4.48, "density_g_per_cm3": 6.0, "volume_Å3_per_atom": 23.6, "magnetic_order": "none", "formation_energy_with_spin_orbit_eV_per_atom": -2.242, "band_gap_with_spin_orbit_eV": 4.16, "least_direct_gap_with_spin_orbit_eV": 4.36, "dimensions_of_bonding": 0, "is_polar": false, "nearest_neighbours_Å": {"Hf–F": 1.97, "Hf–Cl": 2.47, "Tl–F": 2.78}, "neighbours": {"Tl": "1 F at 2.78 Å and 8 Cl at 3.23 to 3.46 Å [2 more F at 3.55 Å]", "Hf": "2 F at 1.97 Å (180° apart) and 4 Cl at 2.47 Å [HfF₂Cl₄ octahedron]", "Cl": "1 Hf at 2.47 Å and 4 Tl at 3.23 to 3.46 Å", "F": "1 Hf at 1.97 Å and 1 Tl at 2.78 Å (Hf–F–Tl 177°)"}, "lowest_mixture_of_other_formulas": [{"formula": "Tl2HfCl6", "space_group": "P2_1/c", "share_of_atoms": 0.5, "formation_energy_eV_per_atom": -1.836, "structure_is_from": "Alexandria"}, {"formula": "HfF4", "space_group": "P2_1/c", "share_of_atoms": 0.278, "formation_energy_eV_per_atom": -4.119, "structure_is_by_analogy": true}, {"formula": "TlCl", "space_group": "Pm-3m", "share_of_atoms": 0.222, "formation_energy_eV_per_atom": -1.214, "structure_is_from": "the Materials Project"}], "energy_above_that_mixture_meV_per_atom": 45}, "notes_on_the_results": {"notes": ["DFT reaches this structure both by itself and after a learned potential has taken the relaxation's first steps. No distortion of lower symmetry was looked for, except any that an order of spins or orbitals brings, so the crystal may be unstable against one.", "Through its 8 Cl and 1 F, Tl shares faces with 2 Tl, edges with 6 Tl and 3 Hf, and corners with 4 Tl and 3 Hf. Through its 4 Cl and 2 F, Hf shares edges with 6 Tl, and corners with 6 Tl.", "The strongest bonds, judged by their lengths, form separate Tl₂HfCl₄F₂ groups, and the shortest contact between those is Tl–Cl at 3.23 Å.", "The HfF₄ in the mixture lies 9 meV per atom below a measured form, which is in space group C2/c (COD 1539700).", "No moments survive from a start with parallel spins.", "The band gap is indirect, from the zone-boundary point k = (1, 0, 0) to Γ. The least direct gap lies at the zone-boundary point k = (1, 0, 0). Here k is in the reciprocal axes of the conventional cell."]}, "run_times": {"relaxation_and_ground_state": ["The learned potential PET-MAD, first guess at the structure, which DFT may not use (9 atoms): 11 s on 4 vCPUs (Intel Xeon).", "Our DFT code, r²SCAN+rVV10 single point, 3 runs (9 atoms): from 6 s (30 k-points) to 17 s (48 k-points, spin-polarised) on 4 vCPUs (Intel Xeon), summing to 36 s.", "Our DFT code, r²SCAN+rVV10 relaxation, 2 runs (9 atoms): 5 s (48 k-points, 6 steps) and 10 s (192 k-points, 2 steps) on 16 vCPUs.", "Our DFT code, r²SCAN+rVV10 relaxation, 2 runs (9 atoms, 30 k-points): 9 s (4 steps) and 20 s (5 steps) on 4 vCPUs (Intel Xeon).", "Our DFT code, r²SCAN+rVV10 single point with band energies (9 atoms, 50 k-points, bands at 78 k-points): 6 s on 16 vCPUs (Intel Xeon).", "Our DFT code, r²SCAN+rVV10 single point with band energies (9 atoms, 50 k-points, bands at 57 k-points): 32 s on 4 vCPUs (Intel Xeon).", "Our DFT code, r²SCAN+rVV10+SOC single point with band energies (9 atoms, 30 k-points, bands at 11 k-points): 7 s on 16 vCPUs (Intel Xeon).", "Together these used 15 vCPU-minutes."]}}